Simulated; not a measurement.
{"formula": "MgNi4Zn3", "space_group": "P4/mmm", "property": "optical response and colour of a metal", "method": {"name": "r²SCAN", "program": "dft", "known_error": "In our tests on 21 metals, its reflectance near 633 nm missed the measured one by 4 percentage points in the median, but by 19 to 28 in copper, TiN and AuAl₂, and in an earlier test by 38 in VN."}, "notes": ["The spectrum is that of independent particles, without local fields or spin–orbit coupling. The free electrons' damping isn't calculated, but taken as 0.1 eV. The transitions between bands are smeared by 0.1 eV, and their lifetimes, which would smooth peaks and dips, are left out.", "A reflectance is a flat surface's at normal incidence, and the colour is that of its mirror reflection in daylight. They and ε are means over polarisations. The film is free-standing and has that mean ε, and the sunlight is AM1.5G. The sphere is far smaller than the wavelength, and a value for a range is a mean over photon energy. The dip is the lowest clear local minimum from 390 to 750 nm, and its place is only rough.", "The lowest plasmon is taken as the first energy at which ε₁ rises through zero with an ε₂ under 2, or under 5 if that zero is sharp. The strongest peak of energy loss can lie far higher. Over 8 eV ε₁ often grazes zero, so the plasmon can be many eV wide, and another zero could have counted. Its energy hasn't been tested against measurement."], "structure": {"cell": {"a": 3.866, "c": 6.413}, "sites": [["Mg", "1a", 0, 0, 0], ["Ni", "4i", 0, 0.5, 0.2605], ["Zn", "1b", 0, 0, 0.5], ["Zn", "1c", 0.5, 0.5, 0], ["Zn", "1d", 0.5, 0.5, 0.5]], "relaxed_in": "r²SCAN", "starting_structure": "a calculated one from the Alexandria database"}, "values": {"unscreened_plasma_energy_of_free_electrons_eV": 5.4, "least_unscreened_plasma_energy_over_polarisations_eV": 4.66, "polarisation_of_plasmon_and_onset": "along c", "lowest_plasmon_eV": 13.09, "interband_onset_eV": null, "reflectance_percent": {"450 nm": 43, "550 nm": 57, "633 nm": 63, "650 nm": 63}, "permittivity_at_633_nm": {"ε1": -8.5, "ε2": 14}, "dip_in_reflectance": {"wavelength_nm": 400, "reflectance_percent": 32}, "interband_ε2": {"0.5 eV": 47, "0.75 eV": 29, "1 eV": 26, "1.25 eV": 24, "1.5 eV": 21, "2 eV": 13, "3 eV": 6.9, "5 eV": 6.1}, "plasmonic_quality_−ε1/ε2_at_633_nm": 0.6, "colour_CIELAB": {"L*": 80, "a*": 0, "b*": 14, "C*": 14}, "sunlight_absorbed_by_an_opaque_piece_percent": 37, "daylight_through_a_10_nm_film_percent": 36, "width_of_hyperbolic_range_eV": 0.0, "absorption_of_a_small_sphere_in_water_um2_per_um3": {"400 to 700 nm": 25, "700 to 1350 nm": 5.0}, "mean_interband_ε2_from_800_to_2500_nm": 27}, "ground_state": {"method": "r²SCAN", "program": "dft", "energy_above_hull_meV_per_atom": 20, "magnetic_order": "none"}, "notes_on_the_results": {"notes": ["The free electrons' plasma energy is 5.40 eV (4.7 across c and 6.6 along c). The plasmon is given for light polarised along c, where the crystal conducts best. That polarisation's ε₁ first rises through zero at 2.98 eV, but with an ε₂ of 6.9 that is too damped to count as a plasmon. The lowest zero that is sharp, or has little loss, is the plasmon at 13.09 eV.", "Up to 8 eV, the mean ε₂ of the transitions between bands has a local peak of 15 at 4.0 eV. For light polarised along c, the ε₂ of the transitions between bands is already over 1 at 0.3 eV, the lowest energy that is looked at, so no onset is given. A clear window, in which it stays under 1 just above the plasmon, is looked for only where the plasmon lies under 5 eV.", "At 633 nm, depending on the polarisation, it reflects 61% across c and 67% along c, a contrast of 6 points.", "Between 0.5 and 5 eV, a small sphere of it in water absorbs with its most prominent peak at 2.81 eV, where its cross-section for each volume is 37 μm² per μm³ and ε is −2.3 + 7.1i for the polarisation that absorbs most. By 5 eV that cross-section has risen further, to 86. The sphere's plasmon needs ε₁ near −3.5 and a small ε₂.", "From 3.71 eV to 4.10 eV, ε₁ is negative for one polarisation and positive for another, and that is the widest of several such stretches. But to count as hyperbolic it has to be larger in size than ε₂ in both, and no such range is 0.05 eV wide. Within that stretch it comes nearest at 3.91 eV, where ε is 5.3 + 15i across c and −4.9 + 14i along c."]}, "run_times": {"this_property": ["r²SCAN single point with independent-particle optics (8 atoms, 640 k-points, 320-point k-mesh for the optics, 113 bands, k·p interpolation between the k-points): 83 s on 4 vCPUs (AMD EPYC)."]}}